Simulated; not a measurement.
{"formula": "LiBeN2H5F4", "space_group": "Pna2_1", "property": "orbital make-up of the electronic states", "method": {"name": "r²SCAN, with Löwdin's projections of the states", "program": "our DFT code", "known_error": "In our tests on 61 crystals, our DFT code and VASP agreed within 0.05 eV on a centre and 1 point on a share nine times in ten, but another choice of orbitals often changes a share by 10 to 60% of itself, and typically moves a centre by 0.1 eV, or by 0.3 for an early metal's d and 0.7 for a metal's p."}, "notes": ["Our DFT code projects the states on free atoms' orbitals, made orthogonal by Löwdin's method, and our own script averages over energy, so counts and shares are approximate.", "A shell's centre is the mean energy of the middle 80% of its filled states, over all its element's atoms, and its marks are the means around their 10% and 90% points. Its count includes its share of the bonds, so a formally empty shell has one too.", "What a shell has below the lowest energy that is counted, as in the 2s bands of N, O and F, is left out, so its count can be short.", "Energies are from the valence-band top, and states are counted down to −12 eV. A shell may have gaps between its marks, so its centre is a mean and needn't be a level. Weight in a distant band can pull a mark far out, and the centre too.", "The shares of the highest filled and the lowest empty state are means over any states that are degenerate with them. Those within 0.3 eV can differ, since a flatter band nearby can outweigh that state.", "The remaining notes are on the crystal's structure and ground state.", "The gap in r²SCAN is typically 20 to 30% too narrow, by our tests."], "caution": "Some of these results are doubtful; see the notes after them.", "structure": {"cell": {"a": 9.789, "b": 8.807, "c": 5.046}, "sites": [["Li", "4a", 0.1817, 0.0635, 0], ["Be", "4a", 0.158, 0.8712, 0.4995], ["N", "4a", 0.0222, 0.5868, 0.9861], ["N", "4a", 0.0562, 0.275, 0.4916], ["H", "4a", 0.0099, 0.5397, 0.8009], ["H", "4a", 0.0265, 0.1986, 0.349], ["H", "4a", 0.0463, 0.2265, 0.6766], ["H", "4a", 0.122, 0.6174, 0.0039], ["H", "4a", 0.1575, 0.3009, 0.4593], ["F", "4a", -0.0025, 0.8587, 0.4821], ["F", "4a", 0.195, 0.8868, 0.8003], ["F", "4a", 0.2029, 0.015, 0.3496], ["F", "4a", 0.2215, 0.7274, 0.3803]], "relaxed_in": "r²SCAN", "starting_structure": "a measured one from the Crystallography Open Database"}, "values": {"filled_shells": {"N 2p": {"electrons_per_atom": 3.8, "centre_eV": -5.7, "lower_mark_eV": -8.4, "upper_mark_eV": -0.4}, "H 1s": {"electrons_per_atom": 0.4, "centre_eV": -6.7, "lower_mark_eV": -8.4, "upper_mark_eV": -3.6}, "F 2p": {"electrons_per_atom": 5.7, "centre_eV": -3.08, "lower_mark_eV": -4.7, "upper_mark_eV": -2.0}}, "shares_within_0.3_eV_of_the_valence_band_top_percent": {"N 2p": 86, "H 1s": 4, "F 2p": 3, "the rest": 7}, "shares_within_0.3_eV_of_the_conduction_band_bottom_percent": {"H 1s": 17, "N 2p": 8, "F 2p": 1, "the rest": 74}, "shares_of_the_highest_filled_state_percent": {"N 2p": 87, "F 2p": 4, "H 1s": 4, "the rest": 5}, "shares_of_the_lowest_empty_state_percent": {"H 1s": 18, "N 2p": 6, "the rest": 76}}, "ground_state": {"method": "r²SCAN", "program": "our DFT code", "energy_above_hull_meV_per_atom": 107, "magnetic_order": "none"}, "notes_on_the_results": {"notes": ["The rest of the states lies in shells that aren't named, such as most elements' outer s, or in no orbital, as between the atoms. At the conduction-band bottom it is so large that the named shells are a poor description. Most metals' empty p shells aren't projected on, so their neighbours' counts and shares take in part of that weight."]}, "run_times": {"this_property": ["Our DFT code, r²SCAN single point with density of states (52 atoms, 45 k-points, 462-point k-mesh for the density of states): 92 s on 16 vCPUs (AMD EPYC)."]}}